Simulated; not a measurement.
{"formula": "SrMg2S3", "space_group": "P-3m1", "property": "point defect", "of": {"defect": "interstitial Mg"}, "method": {"name": "HSE06 supercell at one k-point, with the atoms held where r²SCAN left them after a search in PBEsol, and corrected for its size", "program": "VASP 6.6.1, with our DFT code for the band gap and the permittivities, and pydefect 0.10.1 for the correction"}, "notes": ["Charges from +2 to 0 were calculated, in a supercell of 54 atoms whose images lie 11.6 Å apart. There, at one mean-value k-point, away from Γ, VASP relaxed six defect structures with PBEsol, and then, with r²SCAN, the best at each charge that the defect held. A relaxation stops, often at its first step in the second functional, once it is predicted to gain under 4 meV more in the first or 8 meV in the second, and that gain is counted. One that runs out of steps may have up to 50 meV left. The size correction (after Kumagai and Oba) uses a static permittivity of 13.7 to 15.2 by axis.", "Only its likeliest places were calculated, so a lower one may have been missed. Only the nearest neighbours are listed, so longer bonds may be left out.", "The remaining notes are on the crystal's structure and ground state.", "The gap in r²SCAN is typically 20 to 30% too narrow, by our tests."], "caution": "Some of these results are doubtful; see the notes after them.", "structure": {"cell": {"a": 3.875, "c": 9.542}, "sites": [["Sr", "1a", 0, 0, 0], ["Mg", "2d", "1/3", "2/3", 0.3461], ["S", "1b", 0, 0, 0.5], ["S", "2d", "1/3", "2/3", 0.8029]], "relaxed_in": "r²SCAN", "starting_structure": "a calculated one from the Open Quantum Materials Database"}, "values": {"host_band_gap_eV": 3.54, "stable_charges": [2, 1, 0], "further_charges_may_be_stable": true, "transition_levels": [{"charges": "+2/+1", "above_valence_band_eV": 3.42, "below_conduction_band_eV": 0.12, "kind": "shallow donor"}, {"charges": "+1/0", "above_valence_band_eV": 3.5, "below_conduction_band_eV": 0.03, "kind": "shallow donor"}]}, "ground_state": {"method": "r²SCAN", "program": "our DFT code", "energy_above_hull_meV_per_atom": 76, "magnetic_order": "none"}, "notes_on_the_results": {"notes": ["VASP then ran HSE06 on two of the defect's structures and on the perfect cell, with the atoms held. Those are the states that were stable in r²SCAN or might become so, and the hybrid hasn't tested any other charge. The valence-band top is the perfect cell's highest level, moved by r²SCAN's step from its k-point to the true top, and the gap of 3.5 eV is HSE06's by our DFT code.", "As the Fermi level rises through the gap, the defect's charge goes from +2 to +1, then 0. (+2/+1) is shallow: no deeper state of its electron was found, and a hydrogen-like model with a calculated band mass of 0.49 free-electron masses binds it by roughly 0.12 eV. (+1/0) is shallow: no deeper state of its electron was found, and a hydrogen-like model with a calculated band mass of 0.49 free-electron masses binds it by roughly 0.031 eV. No negative state was found to be stable in the gap.", "Counting from the valence-band top, the study from r²SCAN's energies, in the same gap, has (+2/+1) shallow, about 0.12 eV from the conduction-band bottom by a hydrogen-like model; (+1/0) shallow, about 0.031 eV from the conduction-band bottom by a hydrogen-like model.", "At a charge of +2, it has 4 S at 2.28 to 2.33 Å.", "In HSE06 some of the charge is in a band at a charge of +1, so that state is left out.", "No run was made at a negative charge, since the search stops where PBEsol shows no level of the defect's own for more electrons, so such a state isn't ruled out.", "These further numbers aren't settled. A state at a charge of +1 isn't counted, since some of the charge is in a band. If it is counted, then by HSE06's own states, at +2 and +1, (+2/+1) lies 0.34 eV below the conduction-band bottom. The energy of so spread an electron depends on the cell. At its one k-point, the perfect crystal's lowest empty level lies 0.26 eV above the conduction-band bottom, and the electron gains up to 0.12 eV by exchange with itself.", "A shallow level's depth isn't the hybrid's own, since the model takes its mass and permittivity from the study in r²SCAN. HSE06 often makes so wide a gap too narrow, by a few tenths of an eV or, in the widest, by over 2 eV, so levels may lie further from one edge or both than is given, and one just inside the true gap may be missed."], "on_the_method": {"known_error": "This sort of defect wasn't checked systematically, but donors' levels deeper than 0.1 eV were 0.3 eV from measured ones on average, and anion vacancies' 0.5 eV."}}, "run_times": {"this_property": ["Our DFT code, r²SCAN single point (6 atoms, 72 k-points): 7 s on 4 vCPUs (Intel Xeon).", "Our DFT code, HSE06 single point with band energies (6 atoms, 50 k-points, bands at 2 k-points): 9 s on 16 vCPUs (AMD EPYC).", "Our DFT code, r²SCAN single point with band energies (6 atoms, 144 k-points, bands at 4 k-points): 8 s on 4 vCPUs (Intel Xeon).", "Our DFT code, r²SCAN DFPT Γ-point phonons, permittivity and Born charges with their ground state (6 atoms, 72 k-points, further k-points of its own for the field's response): 21 s on 4 vCPUs (Intel Xeon).", "pydefect, finite-size charge corrections, 7 runs: 1 to 3 s each on 4 vCPUs (AMD EPYC), summing to 18 s.", "Its runs, timed or not, include those on the perfect crystal, and the semilocal search for the defect's structures."]}}